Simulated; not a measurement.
{"formula": "SrTiO3", "space_group": "Pm-3m", "property": "the elastic constants, and the bulk, shear and Young's moduli, in a hybrid", "method": {"name": "small strains in a hybrid, starting from the crystal as relaxed in r²SCAN0", "program": "dft", "run_in": "r²SCAN0", "as_run": ["The DFT code strained the relaxed crystal in r²SCAN0. Its stresses are corrected for a coarse k-mesh by runs of r²SCAN."], "in_general": "The crystal is strained slightly along each independent direction, in the hybrid that relaxed it and its own magnetic order. Each cell's atoms are relaxed on a coarse k-mesh, and r²SCAN's change of stress on a fine one corrects for that, except in a magnetic or correlated insulator, or where a strain nearly closes r²SCAN's gap. The moduli are Hill's means at 0 K. The DFT code relaxes the crystal and each strained cell's atoms, and gives the stresses. Our own scripts combine them and fit the constants."}, "notes": ["The DFT code strained the relaxed crystal in r²SCAN0. Its stresses are corrected for a coarse k-mesh by runs of r²SCAN."], "values": {"bulk_modulus_in_GPa": 206, "shear_modulus_in_GPa": 133, "Young's_modulus_in_GPa": 329}, "structure": {"cell": {"a": 3.881}, "sites": [["Sr", "1a", 0, 0, 0], ["Ti", "1b", 0.5, 0.5, 0.5], ["O", "3c", 0, 0.5, 0.5]], "relaxed_in": "r²SCAN0", "starting_structure": "a measured one from the Crystallography Open Database"}, "notes_on_the_results": {"notes": ["Elastic constants in GPa (atoms relaxed under strains of about 1%): C₁₁ = 381, C₁₂ = 118, C₄₄ = 135.", "A polycrystal, by Hill's mean: bulk modulus 206 GPa, shear modulus 133 GPa, Young's modulus 329 GPa, Poisson's ratio 0.23.", "Held at the hybrid's lattice and not its own, and with its atoms relaxed, r²SCAN gives a bulk modulus of 207 GPa and a shear modulus of 129 GPa."]}, "run_times": {"this_calculation": ["r²SCAN relaxation in a fixed cell for the elastic constants, 3 runs (5 atoms, 500 k-points, 1 step): 3 to 9 s each on 4 vCPUs (Intel Xeon), summing to 20 s.", "r²SCAN0 relaxation in a fixed cell for the elastic constants, 2 runs (5 atoms, 5×5×5 k-mesh, 1 step): 11 to 25 s each on 16 vCPUs.", "r²SCAN single point for the elastic constants, 4 runs (5 atoms): from 3 s (5×5×5 k-mesh) to 5 s (500 k-points) on 4 vCPUs (Intel Xeon), summing to 16 s.", "Together these used 12 vCPU-minutes."]}}